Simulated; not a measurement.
{"formula": "KAgAlF6", "space_group": "C2", "property": "electric field gradients and quadrupole couplings", "method": {"name": "r²SCAN", "program": "dft", "known_error": "In our tests on 74 crystals, none a known magnet or with a U, 83 quadrupole couplings lay typically 10% from the measured ones, but small ones can be far off, and in four salts with nearly degenerate d orbitals Fe's Mössbauer splittings were mostly 1.6 to 3 times too large."}, "notes": ["The gradients are for atoms at rest. Vzz is the tensor's principal value of largest size. A coupling is the size of eQVzz/h, for the isotope's tabulated quadrupole moment Q (Stone, IAEA, INDC(NDS)-0833, 2021). A site's number counts its element's sites in the structure's order.", "The gradients are those of the magnetic state, whose order, uneven filling of the orbitals or slight distortion can give a site a gradient or an asymmetry that the structure's symmetry forbids. Where it makes a site's atoms differ, the largest is given. An NQR line leaves out the hyperfine field of that order, which would split it.", "The remaining notes are on the crystal's structure and ground state.", "r²SCAN can choose the wrong magnetic order, or give one to a crystal that really has none."], "caution": "Some of these results are doubtful; see the notes after them.", "structure": {"cell": {"a": 5.608, "b": 9.224, "c": 5.477, "beta": 91.62}, "sites": [["K", "2a", 0, 0, 0], ["Ag", "2b", 0, 0.6702, 0.5], ["Al", "2b", 0, 0.3336, 0.5], ["F", "4c", 0.1203, 0.4828, 0.6926], ["F", "4c", 0.1273, 0.2065, 0.7056], ["F", "4c", 0.2195, 0.834, 0.6692]], "relaxed_in": "r²SCAN", "starting_structure": "a calculated one from the Alexandria database"}, "values": {"sites": {"K": {"Vzz_1e21_V_per_m2": -1.18, "asymmetry": 0.41, "isotope": "39K", "quadrupole_coupling_size_MHz": 1.71, "highest_NQR_line_MHz": 0.88}, "Ag": {"Vzz_1e21_V_per_m2": -23.6, "asymmetry": 0.35}, "Al": {"Vzz_1e21_V_per_m2": 1.05, "asymmetry": 0.42, "Vzz_axis": "towards a neighbouring F", "isotope": "27Al", "quadrupole_coupling_size_MHz": 3.73, "highest_NQR_line_MHz": 1.08}, "F1": {"Vzz_1e21_V_per_m2": -8.22, "asymmetry": 0.94}, "F2": {"Vzz_1e21_V_per_m2": 5.65, "asymmetry": 0.49}, "F3": {"Vzz_1e21_V_per_m2": 8.67, "asymmetry": 0.97}}}, "ground_state": {"method": "r²SCAN", "program": "dft", "energy_above_hull_meV_per_atom": 51, "magnetic_order": "ferromagnetic", "kind_of_order_is_decided_in_this_method": false}, "notes_on_the_results": {"notes": ["By Löwdin's projections, Al's p orbital along the axis of Vzz holds 0.37 electrons, and the two across it 0.37 each on average. These counts move charge from anions to cations, so they compare only between sites with like neighbours, and to about 0.03 electron. In our tests an imbalance of under 0.2 electron followed the gradient poorly.", "Where the asymmetry is near 1, Vzz's sign and axis say little.", "The remaining notes are on the crystal's structure and ground state.", "The magnetic order is undecided, since the lowest states are too close to rank with confidence.", "Without a U, the gap in r²SCAN of a compound with moments on an open d shell can be several times too narrow."]}, "run_times": {"this_property": ["r²SCAN single point with electric field gradients (9 atoms, 288 k-points, spin-polarised): 12 s on 16 vCPUs (AMD EPYC).", "r²SCAN single point (9 atoms, 288 k-points, spin-polarised): 15 s on 16 vCPUs (AMD EPYC).", "Together these used 7.2 vCPU-minutes."]}}